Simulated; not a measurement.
{"formula": "Hf5RuZn4", "space_group": "P4/mmm", "property": "electric field gradients and quadrupole couplings", "method": {"name": "r²SCAN", "program": "dft", "known_error": "In our tests on 74 crystals, 83 quadrupole couplings of various elements lay typically 10% from the measured ones, and within 25% four times in five, though small ones can be far off."}, "notes": ["The gradients are for atoms at rest. Vzz is the tensor's principal value of largest size. A coupling is the size of eQVzz/h, for the isotope's tabulated quadrupole moment Q (Stone, IAEA, INDC(NDS)-0833, 2021). A site's number counts its element's sites in the structure's order.", "Spin–orbit coupling is left out, which can move the gradients at and beside Hf. In our tests it moved some heavy elements' by next to nothing, and Bi's in Bi₂Se₃ by over half."], "caution": "Some of these results are doubtful; see the notes after them.", "structure": {"cell": {"a": 3.262, "c": 16.421}, "sites": [["Hf", "1a", 0, 0, 0], ["Hf", "2g", 0, 0, 0.2007], ["Hf", "2g", 0, 0, 0.4027], ["Ru", "1d", 0.5, 0.5, 0.5], ["Zn", "2h", 0.5, 0.5, 0.1002], ["Zn", "2h", 0.5, 0.5, 0.3005]], "relaxed_in": "r²SCAN", "starting_structure": "a calculated one from the Alexandria database"}, "values": {"sites": {"Hf1": {"Vzz_1e21_V_per_m2": -0.49, "asymmetry": 0.0, "isotope": "177Hf", "quadrupole_coupling_size_MHz": 39.7, "highest_NQR_line_MHz": 8.5}, "Hf2": {"Vzz_1e21_V_per_m2": -0.08, "asymmetry": 0.0, "isotope": "177Hf", "quadrupole_coupling_size_MHz": 6.87, "highest_NQR_line_MHz": 1.47}, "Hf3": {"Vzz_1e21_V_per_m2": 0.37, "asymmetry": 0.0, "isotope": "177Hf", "quadrupole_coupling_size_MHz": 30.3, "highest_NQR_line_MHz": 6.48}, "Ru": {"Vzz_1e21_V_per_m2": -3.43, "asymmetry": 0.0, "isotope": "101Ru", "quadrupole_coupling_size_MHz": 38.2, "highest_NQR_line_MHz": 11.5}, "Zn1": {"Vzz_1e21_V_per_m2": 0.4, "asymmetry": 0.0, "Vzz_axis": "along c", "isotope": "67Zn", "quadrupole_coupling_size_MHz": 1.19, "highest_NQR_line_MHz": 0.357}, "Zn2": {"Vzz_1e21_V_per_m2": 1.17, "asymmetry": 0.0, "Vzz_axis": "along c", "isotope": "67Zn", "quadrupole_coupling_size_MHz": 3.46, "highest_NQR_line_MHz": 1.04}}}, "ground_state": {"method": "r²SCAN", "program": "dft", "energy_above_hull_meV_per_atom": 20, "magnetic_order": "none"}, "notes_on_the_results": {"notes": ["At Hf1, Hf2, Hf3 and Ru, a coarser mesh of k-points may change the gradient by up to a quarter, or by 0.04 × 10²¹ V/m² where it is small."]}, "run_times": {"this_property": ["r²SCAN single point with electric field gradients, 2 runs (10 atoms): 19 s (1,176 k-points) and 31 s (2,352 k-points) on 16 vCPUs (AMD EPYC)."]}}